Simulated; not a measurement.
{"formula": "Ba4TiIrO8", "space_group": "Cmmm", "property": "electronic permittivity and Born charges", "method": {"name": "HSE06 perturbation theory, with the ions held, on the structure from r²SCAN, in its magnetic order and averaged over that order's domains", "program": "dft", "known_error": "In our tests of HSE06 on 15 magnetic insulators, beside four in which it gave no value or didn't finish, the electronic permittivity was typically 6% from the measured one, and no crystal's mean error was much over 10%, except in two compounds of Eu, whose values were 20 and 51% too high, but no tested crystal had a moment on a 4d or 5d metal."}, "notes": ["The indices and the reflectance, at normal incidence, hold well below the gap and above the vibrations, and the polarisability is by Clausius and Mossotti's relation. A single permittivity is a mean over directions, and the single index and the reflectance follow from the mean electronic permittivity. The principal indices are listed lowest first, and the birefringence is their spread.", "Tensors have x along a and y in the plane of a and b, and a Born tensor is that of the atom at its site's listed position, with a row for each direction of the field. An element's sites are numbered in the structure's order.", "The values leave out spin–orbit coupling.", "The remaining notes are on the crystal's structure and ground state.", "The magnetic orders were compared without spin–orbit coupling, which is strong on Ir, and can change which is lowest.", "r²SCAN can choose the wrong magnetic order, or give one to a crystal that really has none."], "caution": "Some of these results are doubtful; see the notes after them.", "values": {"electronic_permittivity": 4.8, "refractive_index": 2.19, "principal_refractive_indices": [2.153, 2.207, 2.21], "birefringence": 0.057, "reflectance_below_the_gap": 0.139, "electronic_polarisability_Å3_per_formula_unit": 28.7, "electronic_permittivity_tensor": [[4.88, 0, 0], [0, 4.64, 0], [0, 0, 4.87]], "born_charges_e": [{"site": "Ba1", "mean": 2.77, "tensor": [[2.62, 0, 0], [0, 2.84, 0], [0, 0, 2.85]]}, {"site": "Ba2", "mean": 2.77, "tensor": [[2.69, 0, 0], [0, 2.98, 0], [0, 0, 2.65]]}, {"site": "Ti", "mean": 6.57, "tensor": [[7.33, 0, 0], [0, 4.95, 0], [0, 0, 7.41]]}, {"site": "Ir", "mean": 3.75, "tensor": [[3.95, 0, 0], [0, 3.81, 0], [0, 0, 3.48]]}, {"site": "O1", "mean": -2.8, "tensor": [[-2.3, 0, 0], [0, -3.76, 0], [0, 0, -2.35]]}, {"site": "O2", "mean": -2.44, "tensor": [[-1.91, 0, 0], [0, -3.69, 0], [0, 0, -1.71]]}, {"site": "O3", "mean": -2.73, "tensor": [[-3.37, 0, -1.71], [0, -1.37, 0], [-1.6, 0, -3.44]]}]}, "structure": {"cell": {"a": 5.714, "b": 13.293, "c": 5.664}, "sites": [["Ba", "4i", 0, 0.3566, 0], ["Ba", "4j", 0, 0.1442, 0.5], ["Ti", "2a", 0, 0, 0], ["Ir", "2c", 0.5, 0, 0.5], ["O", "4i", 0, 0.1489, 0], ["O", "4j", 0, 0.3478, 0.5], ["O", "8o", 0.2451, 0, 0.2493]], "relaxed_in": "r²SCAN", "starting_structure": "a calculated one, made by putting other elements into a structure from the Materials Project or the Crystallography Open Database and relaxing it with the learned potential PET-OMat"}, "ground_state": {"method": "r²SCAN", "program": "dft", "energy_above_hull_meV_per_atom": 0, "magnetic_order": "antiferromagnetic"}, "notes_on_the_results": {"notes": ["Where the gap without exact exchange is narrow or closed, as it is here, HSE06's electronic permittivity can be far off.", "The structure's stability wasn't tested in HSE06. In PBEsol+U a vibration at Γ is imaginary, at 550i cm⁻¹.", "The remaining notes are on the crystal's structure and ground state.", "Without a U, the gap in r²SCAN of a compound with moments on an open d shell can be several times too narrow.", "Spin–orbit coupling takes the ground state's largest spin moment from 0.45 to 0.28 μB."]}, "run_times": {"this_property": ["HSE06 single point (28 atoms, 18 k-points, spin-polarised): 69 s on 16 vCPUs (AMD EPYC).", "HSE06 DFPT permittivity and Born charges with their ground state (28 atoms, 18 k-points, further k-points of its own for the field's response, spin-polarised): 16 min on 32 vCPUs (AMD EPYC).", "Together these used 8.8 vCPU-hours."]}}